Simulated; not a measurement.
{"series": "Reduction of M(VI) with 3 × fluoride, at a net charge of −2, to M(V), with a proton for each electron", "what_changes": "the element M", "about": "These values are gathered from the members' own records, and the series may have further members that aren't given here. A pair of members is compared in the methods that have both. The methods disagree on it if two put it in opposite orders, each by more than any stated margin, and it's otherwise too close to tell if one is within that margin. Signs are counted likewise. A percentage is null where the mean size is within the margin. Agreement between methods doesn't show that they're right.", "quantities": [{"quantity": "standard potential against the hydrogen electrode, in V, with 12 outer waters", "methods_and_checks": ["Single points in def2-TZVPD and SMD water, with any CCSD(T) in a local approximation (DLPNO) and near its basis limit, on B3LYP-D4's structures and vibrations of the lowest forms that a learned potential proposed, at 25 °C. Any CCSD(T) has ωB97M-V's outer waters. All methods share their arrangements, which scatter by about 6 kJ/mol a solute, so small differences between members may be chance. Against 76 potentials that were measured, or follow from measured constants, ωB97M-V's values with 12 outer waters were 0.20 V off on average (34% of their mean size), with a mean error of +0.12. The other methods' average misses were: PBE0-D3(BJ) 0.19, r²SCAN-D4 0.31, CCSD(T) 0.08 (on 12). Between like-charged cases that differ only in the ion or the ligand, the 104 changes were off by 35% of their measured mean size, and 96% of the 83 of 0.2 V or more had the right sign. Within one oxidation state, the 46 changes were off by 14% of their measured mean size, and 100% of the 35 of 0.2 V or more had the right sign. The check of ωB97M-V, whose marks were 0.3 V, 50% and 85%, was passed."], "members": [{"member": "Mo", "note": "[MoO₂F₃(OH)]²⁻ + H⁺ + e⁻ ⇌ [MoOF₃(OH)₂]²⁻.", "ωB97M-V": 0.34, "PBE0-D3(BJ)": 0.2, "r²SCAN-D4": -0.14}, {"member": "W", "note": "[WO₂F₃(OH)]²⁻ + H⁺ + e⁻ ⇌ [WOF₃(OH)₂]²⁻.", "ωB97M-V": -0.6, "PBE0-D3(BJ)": -0.73, "r²SCAN-D4": -1.05}], "agreement": {"margin": 0.05, "all methods": {"on_each_member's_sign": {"agree": 1, "disagree": 1}, "on_each_pair's_order": {"agree": 1, "disagree": 0}}, "PBE0-D3(BJ) against ωB97M-V": {"on_each_member's_sign": {"agree": 2, "disagree": 0}, "on_each_pair's_order": {"agree": 1, "disagree": 0}, "mean_difference": -0.135, "mean_absolute_difference_as_percent_of_the_mean_size": 28.7, "mean_absolute_difference_in_changes_between_members_as_percent_of_their_mean_size": 1.1}, "r²SCAN-D4 against ωB97M-V": {"on_each_member's_sign": {"agree": 1, "disagree": 1}, "on_each_pair's_order": {"agree": 1, "disagree": 0}, "mean_difference": -0.465, "mean_absolute_difference_as_percent_of_the_mean_size": 98.9, "mean_absolute_difference_in_changes_between_members_as_percent_of_their_mean_size": 3.2}}}, {"quantity": "standard potential against the hydrogen electrode, in V, with no outer waters", "methods_and_checks": ["Single points in def2-TZVPD and SMD water, with any CCSD(T) in a local approximation (DLPNO) and near its basis limit, on B3LYP-D4's structures and vibrations of the lowest forms that a learned potential proposed, at 25 °C. Each species' form was chosen by ωB97M-V, allowing for outer waters, and so needn't be its lowest without them, or in another method. Against 76 potentials that were measured, or follow from measured constants, ωB97M-V's values with no outer waters were 0.47 V off on average (83% of their mean size), with a mean error of +0.43. The other methods' average misses were: PBE0-D3(BJ) 0.36, r²SCAN-D4 0.27, LC-ωPBE-D3(BJ) 0.44, CCSD(T) 0.29 (on 12). Between like-charged cases that differ only in the ion or the ligand, the 104 changes were off by 29% of their measured mean size, and 99% of the 83 of 0.2 V or more had the right sign. Within one oxidation state, the 46 changes were off by 18% of their measured mean size, and 100% of the 35 of 0.2 V or more had the right sign. The check of ωB97M-V, whose marks were 0.3 V, 50% and 85%, was missed."], "members": [{"member": "Mo", "note": "[MoO₂F₃(OH)]²⁻ + H⁺ + e⁻ ⇌ [MoOF₃(OH)₂]²⁻.", "ωB97M-V": 0.3, "PBE0-D3(BJ)": 0.15, "r²SCAN-D4": -0.23, "LC-ωPBE-D3(BJ)": 0.38}, {"member": "W", "note": "[WO₂F₃(OH)]²⁻ + H⁺ + e⁻ ⇌ [WOF₃(OH)₂]²⁻.", "ωB97M-V": -0.47, "PBE0-D3(BJ)": -0.59, "r²SCAN-D4": -0.88, "LC-ωPBE-D3(BJ)": -0.4}], "agreement": {"margin": 0.05, "all methods": {"on_each_member's_sign": {"agree": 1, "disagree": 1}, "on_each_pair's_order": {"agree": 1, "disagree": 0}}, "PBE0-D3(BJ) against ωB97M-V": {"on_each_member's_sign": {"agree": 2, "disagree": 0}, "on_each_pair's_order": {"agree": 1, "disagree": 0}, "mean_difference": -0.135, "mean_absolute_difference_as_percent_of_the_mean_size": 35.1, "mean_absolute_difference_in_changes_between_members_as_percent_of_their_mean_size": 3.9}, "r²SCAN-D4 against ωB97M-V": {"on_each_member's_sign": {"agree": 1, "disagree": 1}, "on_each_pair's_order": {"agree": 1, "disagree": 0}, "mean_difference": -0.47, "mean_absolute_difference_as_percent_of_the_mean_size": 122.1, "mean_absolute_difference_in_changes_between_members_as_percent_of_their_mean_size": 15.6}, "LC-ωPBE-D3(BJ) against ωB97M-V": {"on_each_member's_sign": {"agree": 2, "disagree": 0}, "on_each_pair's_order": {"agree": 1, "disagree": 0}, "mean_difference": 0.075, "mean_absolute_difference_as_percent_of_the_mean_size": 19.5, "mean_absolute_difference_in_changes_between_members_as_percent_of_their_mean_size": 1.3}}}]}